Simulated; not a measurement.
{"formula": "Nb2O5", "space_group": "C2/c", "property": "point defect", "of": {"defect": "C on O's site", "site": ["O", "8f", 0.1099, 0.4453, 0.9733]}, "method": {"name": "r²SCAN supercell at one k-point, searched from several starting structures in PBEsol, relaxed in VASP, given its energies by single points in our DFT code, corrected for its size, and set against HSE06's band edges, with VASP's changes of energy in a larger supercell of 168 atoms", "program": "VASP 6.6.1 for the supercells' structures, with our DFT code for their energies, our DFT code for the band edges and the permittivity, and pydefect 0.10.1 for the correction", "known_error": "Twenty-four acceptors' levels were 0.26 eV from measured ones on average, and mostly too deep; formation energies were 0.5 eV off for Schottky and Frenkel pairs, nearly all in halides, and a like calculation of neutral oxygen vacancies was 0.8 eV off; those tests had no larger supercell, with which 21 acceptors' error fell from 0.22 to 0.16 eV. All those tests but the oxygen vacancies' had VASP's energies for the supercells, and not our DFT code's. The cells weren't relaxed again in our DFT code, which would usually change the energies only slightly. A capture's relaxation and emission peak are more sensitive to that."}, "notes": ["The remaining notes are on the crystal's structure and ground state.", "In a wide-gap oxide of Ti, V, Nb, Ta, Mo or W, the gap in r²SCAN is typically 0 to 15% below the measured edge of absorption, by our tests."], "caution": "Some of these results are doubtful; see the notes after them.", "structure": {"cell": {"a": 12.795, "b": 4.893, "c": 5.579, "beta": 104.56}, "sites": [["Nb", "8f", 0.1403, 0.2423, 0.251], ["O", "4e", 0, 0.1058, 0.25], ["O", "8f", 0.1099, 0.4453, 0.9733], ["O", "8f", 0.2055, 0.07, 0.6281]], "relaxed_in": "r²SCAN", "starting_structure": "a measured one from the Crystallography Open Database"}, "values": {"host_band_gap_eV": 4.07, "stable_charges": null, "transition_levels": [{"charges": "+4/+1", "above_valence_band_eV": 3.16, "below_conduction_band_eV": 0.91}, {"charges": "+1/0", "above_valence_band_eV": null, "below_conduction_band_eV": null}, {"charges": "0/-2", "above_valence_band_eV": null, "below_conduction_band_eV": null}], "formation_energy_with_fermi_level_at_valence_band_top_eV": {"+4": -8.34, "+3": null, "+2": -1.97, "+1": 1.15, "0": null, "-1": 8.07, "-2": 10.96}, "formation_energy_with_fermi_level_in_mid_gap_eV": null, "growth_for_these_energies": {"favours_the_defect": "most", "chemical_potentials_from_elements_at_0_K_eV": {"C": 0.0, "O": -3.2}, "in_equilibrium_with": ["elemental C", "solid Nb₁₂O₂₉ from the Materials Project"]}, "unpaired_electrons": {"+4": 0, "+1": 1, "0": 0, "-2": 0}, "capture_of_a_carrier": {"charge_before": -2, "captures": "hole", "zero_phonon_line_eV": 2.89, "relaxation_energy_eV": 0.92, "mean_phonon_energy_meV": 62, "huang_rhys_factor": null, "classical_barrier_to_nonradiative_capture_eV": 1.05, "emission_peak_if_radiative_eV": 1.97, "emission_width_at_300_K_eV": 0.62}}, "ground_state": {"method": "r²SCAN", "program": "our DFT code", "energy_above_hull_meV_per_atom": 0, "magnetic_order": "none"}, "notes_on_the_results": {"notes": ["Charges from +4 to −2 were calculated, in a supercell of 70 atoms whose images lie 9.7 Å apart. There, at one mean-value k-point, away from Γ, VASP relaxed 150 defect structures with PBEsol, and then, with r²SCAN, the best at each charge that the defect held. A relaxation stops, often at its first step in the second functional, once it is predicted to gain under 4 meV more in the first or 8 meV in the second, and that gain is counted. One that runs out of steps may have up to 50 meV left. The size correction (after Kumagai and Oba) uses a static permittivity of 17 to 58 by axis. Each of three sites of O had its own search through the charges. The numbers here are for the site O2, on which the defect costs least in r²SCAN, to within 0.05 eV, at a charge of +4.", "Aligned by the mean electrostatic potential, HSE06's valence-band top lies 0.70 eV below r²SCAN's, and its conduction-band bottom 0.35 eV above r²SCAN's, whose gap is 3.02 eV with the supercell's settings. Unless it is said below, a deep level stays put while those edges move, so its depth changes by that edge's shift.", "The formation energies and levels are from single points in our DFT code with r²SCAN, at the same k-point, on the structures that VASP relaxed: the perfect cell's and the defect's at charges of +4, +3, +2, +1, 0, −1 and −2. The elements' energies are our DFT code's too, as the chemical potentials are. The structures, the spins, the orbitals that decide which states count, the changes in the larger supercell and the relaxation that follows a capture are VASP's. So are r²SCAN's own gap and band edges above, and the energy by which the perfect crystal traps a carrier, which therefore compares only roughly with the energies here. Any other structure's energy is VASP's, plus the two codes' difference at the nearest of those charges.", "With r²SCAN, VASP also relaxed the states that are stable or nearly so in a larger supercell, of 168 atoms whose images lie 12.8 Å apart, and corrected them likewise. That changed their energies by +0.44 eV at +4, +0.26 eV at +3, +0.12 eV at +2, +0.05 eV at +1, −0.02 eV at 0, −0.01 eV at −1 and +0.05 eV at −2. The results include those changes, while the structures, the relaxation that follows a capture and any other state's energy are the first cell's. Counting from the valence-band top, the first cell alone gave (+4/−2) at 3.28 eV. Not all of that is settled. A still larger cell might move the formation energy by up to as much again, either way.", "The level (+4/+1) takes more than one electron at once, but a charge between may be stable, so a negative U isn't shown.", "At a charge of −2, it has 2 Nb at 1.89 Å, where O had 2 Nb at 1.80 to 2.07 Å, and lies 0.4 Å off the site. At a charge of +1, with one unpaired electron and 64% of the atoms' spin on one Nb and one C, it has 1 O at 1.27 Å, where O had 2 Nb at 1.80 to 2.07 Å, and lies 0.9 Å off the site, and one O atom has moved 0.8 Å towards the defect's site. At a charge of +4, it has 2 O at 1.27 to 1.32 Å, where O had 2 Nb at 1.80 to 2.07 Å, and lies 1.7 Å off the site.", "At a charge of −2 the defect can capture a hole from the valence-band top, which frees 2.89 eV. The atoms then move, by 4.3 amu^½ Å in mass-weighted distance, and give 0.92 eV to phonons, so the emission peaks at 1.97 eV. Of that relaxation, 0.25 eV is the correction for the cell's size, mostly for the ions' polarisation beyond it. The motion and its forces are only those within the cell. By the forces that set off that motion, the phonons' mean energy is 62 meV, and so the Huang–Rhys factor is 15. That makes the band 0.56 eV wide at half its height in the cold, and 0.62 eV at 300 K. The two states' parabolas cross 1.1 eV up, which is the classical barrier to capture without light. Any error in HSE06's gap passes into these energies. This capture is at the level (−1/−2), 2.89 eV above the valence-band top and 1.18 eV below the conduction-band bottom. That isn't among the levels above, since the state at a charge of −1 misses being stable by 0.38 eV where it comes nearest. In that state, with one unpaired electron and 71% of the atoms' spin on one C and one Nb, it has 2 Nb at 1.92 to 2.06 Å, where O had 2 Nb at 1.80 to 2.07 Å. Stiff modes rule the phonons' mean energy, and far softer ones the atoms' motion, so that Huang–Rhys factor can't be trusted. The hole is taken from its band's edge, though by this method it first traps itself in this crystal, by 0.43 eV, which would lower the zero-phonon line by as much. In our tests in GaN, this method's emission peaks were 0.15 to 0.9 eV too low.", "The levels on the other sites are only for information, and are from r²SCAN's energies in the first supercell, counted from HSE06's valence-band top. On O3 it costs 0.48 eV more in mid-gap, and has (+4/−2) at 3.15 eV. On O1 it costs 0.35 eV more in mid-gap, and has (+4/−2) at 3.17 eV.", "The closed shell at a charge of 0 came out unstable beside a stable open one, from whose structure it wasn't started. So a lower form or spin of it may have been missed, and its energy and levels aren't settled. That charge may be the lowest in mid-gap, so the energy there isn't settled.", "These numbers aren't settled, and are only for information. With the Fermi level at the valence-band top, the formation energy came out at 4.53 eV at a charge of 0. Counted from the valence-band top, the runs put the level (+1/−2) at 3.27 eV.", "O₂ is taken as no richer than at 1000 K and 1 bar, and all else is at 0 K. With the Fermi level near enough to the valence-band top its energy is below zero, so it would form until it had pushed the Fermi level back.", "Its structure at a charge of 0 isn't described here, and may differ by bonds that are broken or made. No charge more positive than +4 was calculated, though it may reach one, so a level may be missing, and the formation energy too high. Only the nearest neighbours are listed, so longer bonds may be left out. An element's sites are numbered in the order in which the structure lists them. In such a compound of Nb, HSE06's gap may be too wide as well as too narrow, and the levels' depths err with it. The edges' error also passes into the formation energies of charged states, and of those with a shallow or localised carrier.", "At some charges this defect may be lower with a carrier that traps itself beside it, since such a trap wasn't sought at every charge. So the values that this is likeliest to change aren't given, and the others are for the structures that were found."]}, "run_times": {"this_property": ["Our DFT code, r²SCAN single point, 9 runs: from 4 s (14 atoms, 60 k-points) to 1.9 min (70 atoms, 1 k-point, spin-polarised, charged cell) on 4 vCPUs, summing to 7.3 min.", "Our DFT code, HSE06 single point with band energies (14 atoms, 36 k-points, bands at 7 k-points): 54 s on 16 vCPUs (AMD EPYC).", "Our DFT code, r²SCAN single point with band energies (14 atoms, 120 k-points, bands at 4 k-points): 5 s on 4 vCPUs (AMD EPYC).", "Our DFT code, r²SCAN DFPT Γ-point phonons, permittivity and Born charges with their ground state (14 atoms, 60 k-points, 60-point k-mesh for the density and further k-points of its own for the field's response): 16 s on 16 vCPUs (AMD EPYC).", "pydefect, finite-size charge corrections, 149 runs: 1 to 7 s each on 4 vCPUs, summing to 6.3 min.", "Its runs, timed or not, include those on the perfect crystal, and any on an element, but not those behind its hull of competing phases."]}}